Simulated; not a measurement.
{"material": "Pmmn Cu₃Sn(001) on Fm-3m TaC(100)", "family": "joints between two conductors", "design": {"substrate": "TaC", "film": "Cu3Sn", "fit": 1}, "method": "One abrupt interface between two stoichiometric slabs in vacuum, at 0 K, with the film strained to the substrate. Indices are on the axes of each space group's standard setting. Each crystal was relaxed beforehand in r²SCAN+rVV10 in VASP. The learned potential PET-MAD ranked its faces and endings, and with D3 chose the arrangement, and but for magnetic metals and some other magnets set the film's thinning and inner displacements and each slab's far face, which DFT holds as they are. r²SCAN+rVV10 in our DFT code (PAW, 480 eV, dipole correction) relaxed up to 6 Å on each side of the interface, and the same atoms of each slab alone, for up to three pairs of endings. The values are those of the pair with the highest work of separation less the cost of its two cuts, which is the potential's less what the bare slabs gain in DFT.", "check_against_measurements": {"summary": "The works were compared with published values for 30 pairs. The 6 pairs of solid elements, whose values rest on estimated surface energies, were 0.27 J/m² off (root mean square), but the 24 of a metal on a carbide, nitride or boride, mostly measured as liquid drops and then raised by 28% (the median by which the solid metals' calculated surface energies exceed their liquids' measured surface tensions), were 1.3 J/m² too high on average, and their differences hardly beat predicting none (1.15 against 1.26 J/m²). The work functions of 41 faces, nearly all of elements, were 0.31 eV off, and 0.11 eV too low on average. Works between other compounds, and the distance, are unchecked. About a fifth of the library was added after this comparison: most of its magnets, ordered alloys and semimetals, every crystal of over 24 atoms, and those with Pr, Nd or a noble gas.", "properties": {"work of separation": {"bar": "missed, with an error in a change of 1.18 J/m², against a bar of 0.45 and 1.44 for predicting no change", "least_change_taken_as_resolved": "1.45 J/m²"}, "contact potential": {"bar": "missed, with an error in a change of 0.41 eV, against a bar of 0.30 and 0.82 for predicting no change", "least_change_taken_as_resolved": "0.45 eV"}}}, "warnings": ["Nothing tests how far the two crystals would react in time, or whether this interface could be grown. Other faces, endings or oxygen contents can give very different values."], "caution": "Some of these results are doubtful; see the notes after them.", "substrate": {"formula": "TaC", "space_group": "Fm-3m", "lattice_lengths_A": [4.455, 4.455, 4.455], "face": "(100)", "cells_in_the_ending": 1, "outer_planes_before_relaxing": "TaC, TaC at 2.2 Å", "on_the_relaxed_bare_face": "each element's outermost atom lies at a depth of 0.0 Å for C and 0.2 Å for Ta", "bare_work_function_eV": 3.63}, "film": {"formula": "Cu3Sn", "space_group": "Pmmn", "lattice_lengths_A": [4.282, 5.459, 4.757], "face": "(001)", "cells_in_the_ending": 1, "outer_planes_before_relaxing": "CuSn, Cu₂ at 0.9 Å, Cu₂ at 2.4 Å", "on_the_relaxed_bare_face": "each element's outermost atom lies at a depth of 0.0 Å for Sn and 0.4 Å for Cu", "note": "The lattice lengths are the unstrained crystal's, and the bare levels the strained film's.", "bare_work_function_eV": 4.64}, "fit": "3 cells of Cu₃Sn(001) on 7 of TaC(100), with [1-10] along [01-3], in 69.5 Å² and 156 atoms; the film is strained by +2.4% and −3.2% in the plane and +0.7% along its normal", "values": {"work_of_separation_J_per_m2": 1.51, "shortest_distance_across_A": 2.0, "contact_potential_eV": 1.01}, "standard_errors": {}, "definitions": {"work_of_separation_J_per_m2": "The energy to part the interface into two relaxed slabs, with the film still strained.", "shortest_distance_across_A": "The shortest distance between an atom of the substrate and one of the film.", "contact_potential_eV": "The film's work function less the substrate's, on the bare faces that join."}, "search": ["the learned potential PET-MAD, with D3's dispersion, relaxed 32 placings, and has a work of separation of 1.72 J/m² for this one", "TaC ends, before relaxing and in one cell of its face, in TaC, TaC at 2.2 Å", "Cu₃Sn ends, before relaxing and in one cell of its face, in CuSn, Cu₂ at 0.9 Å, Cu₂ at 2.4 Å"], "other_endings": [], "bonding": "shortest distance across 2.00 Å (Cu–C, the film's atom first); contacts within 1.17 times their covalent radii and 0.7 Å of both atoms' shortest: Cu–C 5.8 per nm² at 2.00–2.10 Å, Sn–C 1.4 per nm² at 2.37 Å, Cu–Ta 7.2 per nm² at 2.89–3.30 Å, Sn–Ta 2.9 per nm² at 2.92 Å", "structure": {"cell_A": [[3.15, 6.301, 0.0], [-9.451, 3.15, 0.0], [0.0, 0.0, 40.32]], "symbols": "Ta C Ta C Ta C Ta C Ta C Ta C Ta C Ta C Ta C Ta C Ta C Ta C Ta C Ta C Ta C Ta C Ta C Ta C Ta C Ta C Ta C Ta C Ta C Ta C Ta C Ta C Ta C Ta C Ta C Ta C Ta C Ta C Ta C Ta C Ta C Ta C Ta C Ta C Ta C Ta C Ta C Ta C Sn Cu Cu Cu Cu Cu Cu Sn Sn Cu Cu Cu Cu Cu Cu Sn Sn Cu Cu Cu Cu Cu Cu Sn Sn Cu Cu Cu Cu Cu Cu Sn Sn Cu Cu Cu Cu Cu Cu Sn Sn Cu Cu Cu Cu Cu Cu Sn Sn Cu Cu Cu Cu Cu Cu Sn Sn Cu Cu Cu Cu Cu Cu Sn Sn Cu Cu Cu Cu Cu Cu Sn", "substrate_atoms": 84, "positions_from_the_learned_potential_A": [[-4.72, 4.73, 7.19], [-6.3, 6.3, 6.97], [-6.3, 3.15, 9.33], [-4.72, 4.73, 9.25], [-4.73, 4.73, 11.5], [-3.15, 3.15, 11.5], [-6.29, 3.15, 13.73], [-4.72, 4.72, 13.7], [-4.72, 4.72, 15.91], [-6.3, 3.15, 15.95], [-6.28, 3.15, 18.05], [-4.73, 4.72, 18.19], [-4.72, 7.88, 7.19], [-9.45, 3.15, 6.97], [-6.3, 6.3, 9.33], [-4.72, 7.88, 9.25], [-4.73, 7.88, 11.5], [-3.15, 6.3, 11.5], [-6.3, 6.3, 13.74], [-4.72, 7.87, 13.7], [-4.71, 7.87, 15.89], [-6.3, 6.3, 15.98], [-6.3, 6.3, 18.08], [-4.73, 7.88, 18.15], [-1.57, 4.73, 7.19], [-3.15, 6.3, 6.97], [-3.15, 3.15, 9.33], [-1.57, 4.73, 9.25], [-1.58, 4.73, 11.5], [-0.0, 3.15, 11.5], [-3.15, 3.15, 13.76], [-1.57, 4.72, 13.72], [-1.57, 4.72, 15.92], [-3.15, 3.14, 16.01], [-3.16, 3.13, 18.12], [-1.57, 4.72, 18.21], [-4.72, 1.58, 7.19], [-6.3, 3.15, 6.97], [-3.15, 6.3, 9.33], [-4.72, 1.58, 9.25], [-1.58, 7.88, 11.5], [-0.0, 6.3, 11.5], [-3.15, 6.29, 13.75], [-1.57, 7.87, 13.72], [-1.58, 7.86, 15.92], [-3.15, 6.29, 16.0], [-3.2, 6.26, 18.12], [-1.58, 7.86, 18.25], [-7.87, 4.73, 7.19], [0.0, 3.15, 6.97], [-9.45, 3.15, 9.33], [-7.88, 4.73, 9.25], [-7.88, 4.73, 11.5], [-6.3, 3.15, 11.5], [3.14, 6.3, 13.72], [-7.88, 4.72, 13.7], [-7.89, 4.72, 15.89], [-6.3, 9.45, 15.94], [3.13, 6.3, 18.05], [-7.87, 4.72, 18.15], [1.58, 4.73, 7.19], [0.0, 6.3, 6.97], [0.0, 3.15, 9.33], [1.58, 4.73, 9.25], [1.58, 4.73, 11.5], [-6.3, 6.3, 11.5], [0.0, 3.16, 13.75], [1.58, 4.72, 13.7], [1.57, 4.73, 15.91], [0.0, 3.15, 16.0], [0.05, 3.19, 18.12], [1.58, 4.73, 18.19], [-1.57, 1.58, 7.19], [-3.15, 3.15, 6.97], [0.0, 6.3, 9.33], [-1.57, 1.58, 9.25], [-1.58, 1.58, 11.5], [3.15, 6.3, 11.5], [0.0, 6.3, 13.76], [-1.58, 1.58, 13.72], [-1.56, 1.59, 15.92], [0.0, 6.31, 16.01], [0.02, 6.32, 18.11], [-1.57, 1.59, 18.25], [-4.18, 6.84, 33.35], [-7.86, 3.16, 32.95], [-6.02, 4.98, 32.38], [-5.5, 2.39, 32.39], [-8.14, 4.51, 30.88], [-4.42, 8.12, 30.88], [-2.08, 7.36, 30.24], [-5.76, 3.69, 29.98], [-4.18, 6.84, 28.51], [-7.86, 3.16, 28.31], [-6.01, 4.99, 27.6], [-5.51, 2.38, 27.6], [-8.13, 4.48, 26.12], [-4.44, 8.14, 26.12], [-2.1, 7.37, 25.41], [-5.77, 3.67, 25.26], [-4.19, 7.0, 23.68], [-7.87, 3.14, 22.36], [-5.92, 5.03, 23.07], [-5.45, 2.35, 22.91], [-8.1, 4.6, 20.12], [-4.49, 7.99, 20.12], [-1.89, 7.54, 20.26], [-5.69, 3.79, 20.81], [1.07, 2.64, 33.35], [0.54, 5.26, 32.95], [-0.77, 0.78, 32.38], [-6.55, 7.65, 32.39], [0.26, 6.61, 30.88], [0.83, 3.91, 30.88], [-6.28, 6.31, 30.24], [2.64, 5.79, 29.98], [1.07, 2.64, 28.51], [0.54, 5.26, 28.31], [-0.76, 0.79, 27.6], [-6.56, 7.63, 27.6], [0.27, 6.58, 26.12], [0.81, 3.94, 26.12], [-6.28, 6.31, 25.39], [2.65, 5.8, 25.25], [1.07, 2.45, 23.68], [0.49, 5.17, 23.46], [-0.82, 0.82, 22.9], [-6.65, 7.57, 23.07], [0.18, 6.6, 21.33], [0.71, 3.61, 21.25], [-6.29, 6.3, 20.96], [2.55, 5.66, 20.81], [-3.13, 1.59, 33.35], [-3.66, 4.21, 32.95], [-1.82, 6.03, 32.38], [-1.3, 3.44, 32.39], [-3.94, 5.56, 30.88], [-3.37, 2.86, 30.88], [-1.03, 2.11, 30.24], [-1.56, 4.74, 29.98], [-3.13, 1.59, 28.51], [-3.66, 4.21, 28.31], [-1.81, 6.04, 27.6], [-1.3, 3.43, 27.6], [-3.93, 5.53, 26.12], [-3.39, 2.89, 26.12], [-1.02, 2.11, 25.41], [-1.56, 4.74, 25.22], [-3.13, 1.58, 23.76], [-3.6, 4.29, 23.47], [-1.82, 6.1, 22.85], [-1.3, 3.36, 22.86], [-3.84, 5.82, 21.26], [-3.31, 2.86, 21.33], [-1.24, 1.91, 20.26], [-1.56, 4.73, 20.55]], "relaxed_positions_A": [[-4.72, 4.73, 7.19], [-6.3, 6.3, 6.97], [-6.3, 3.15, 9.33], [-4.72, 4.73, 9.25], [-4.73, 4.73, 11.5], [-3.15, 3.15, 11.5], [-6.3, 3.15, 13.73], [-4.72, 4.73, 13.7], [-4.73, 4.71, 15.93], [-6.3, 3.15, 15.93], [-6.3, 3.16, 18.07], [-4.72, 4.72, 18.19], [-4.72, 7.88, 7.19], [-9.45, 3.15, 6.97], [-6.3, 6.3, 9.33], [-4.72, 7.88, 9.25], [-4.73, 7.88, 11.5], [-3.15, 6.3, 11.5], [-6.3, 6.3, 13.73], [-4.72, 7.88, 13.71], [-4.72, 7.87, 15.93], [-6.3, 6.3, 15.97], [-6.3, 6.3, 18.1], [-4.73, 7.87, 18.14], [-1.57, 4.73, 7.19], [-3.15, 6.3, 6.97], [-3.15, 3.15, 9.33], [-1.57, 4.73, 9.25], [-1.58, 4.73, 11.5], [0.0, 3.15, 11.5], [-3.15, 3.15, 13.75], [-1.58, 4.73, 13.72], [-1.58, 4.73, 15.95], [-3.15, 3.15, 15.98], [-3.17, 3.14, 18.12], [-1.58, 4.73, 18.21], [-4.72, 1.58, 7.19], [-6.3, 3.15, 6.97], [-3.15, 6.3, 9.33], [-4.72, 1.58, 9.25], [-1.58, 7.88, 11.5], [0.0, 6.3, 11.5], [-3.14, 6.3, 13.74], [-1.57, 7.87, 13.72], [-1.57, 7.87, 15.95], [-3.15, 6.3, 15.97], [-3.2, 6.28, 18.11], [-1.57, 7.86, 18.22], [-7.87, 4.73, 7.19], [0.0, 3.15, 6.97], [-9.45, 3.15, 9.33], [-7.88, 4.73, 9.25], [-7.88, 4.73, 11.5], [-6.3, 3.15, 11.5], [3.15, 6.31, 13.73], [-7.88, 4.73, 13.71], [-7.88, 4.73, 15.93], [-6.3, 9.45, 15.93], [3.14, 6.29, 18.07], [-7.87, 4.73, 18.14], [1.58, 4.73, 7.19], [0.0, 6.3, 6.97], [0.0, 3.15, 9.33], [1.58, 4.73, 9.25], [1.58, 4.73, 11.5], [-6.3, 6.3, 11.5], [-0.01, 3.16, 13.74], [1.57, 4.72, 13.7], [1.58, 4.74, 15.93], [0.0, 3.15, 15.97], [0.05, 3.17, 18.11], [1.57, 4.73, 18.19], [-1.57, 1.58, 7.19], [-3.15, 3.15, 6.97], [0.0, 6.3, 9.33], [-1.57, 1.58, 9.25], [-1.58, 1.58, 11.5], [3.15, 6.3, 11.5], [0.0, 6.3, 13.75], [-1.58, 1.58, 13.72], [-1.58, 1.58, 15.95], [-0.0, 6.3, 15.98], [0.02, 6.31, 18.12], [-1.58, 1.59, 18.22], [-4.19, 6.83, 33.45], [-7.86, 3.16, 33.05], [-6.02, 4.97, 32.48], [-5.5, 2.39, 32.49], [-8.15, 4.51, 30.98], [-4.43, 8.11, 30.98], [-2.09, 7.36, 30.34], [-5.76, 3.68, 30.08], [-4.19, 6.83, 28.61], [-7.87, 3.16, 28.41], [-6.02, 4.99, 27.7], [-5.51, 2.38, 27.7], [-8.14, 4.48, 26.22], [-4.44, 8.14, 26.22], [-2.1, 7.36, 25.52], [-5.77, 3.68, 25.33], [-4.19, 7.01, 23.76], [-7.87, 3.15, 22.36], [-5.93, 5.03, 23.12], [-5.45, 2.36, 22.95], [-8.1, 4.61, 20.12], [-4.5, 7.98, 20.12], [-1.88, 7.56, 20.27], [-5.68, 3.81, 20.85], [1.06, 2.63, 33.45], [0.54, 5.26, 33.05], [-0.77, 0.77, 32.48], [-6.55, 7.64, 32.49], [0.25, 6.61, 30.98], [0.82, 3.91, 30.98], [-6.29, 6.31, 30.34], [2.64, 5.78, 30.08], [1.06, 2.63, 28.61], [0.54, 5.26, 28.41], [-0.77, 0.79, 27.7], [-6.56, 7.63, 27.7], [0.26, 6.58, 26.22], [0.81, 3.94, 26.22], [-6.29, 6.31, 25.49], [2.64, 5.79, 25.33], [1.06, 2.45, 23.76], [0.47, 5.16, 23.54], [-0.83, 0.81, 22.94], [-6.65, 7.58, 23.12], [0.18, 6.59, 21.38], [0.7, 3.61, 21.31], [-6.3, 6.3, 20.99], [2.54, 5.64, 20.85], [-3.14, 1.58, 33.45], [-3.66, 4.21, 33.05], [-1.82, 6.02, 32.48], [-1.3, 3.44, 32.49], [-3.95, 5.56, 30.98], [-3.38, 2.86, 30.98], [-1.04, 2.11, 30.34], [-1.56, 4.73, 30.08], [-3.14, 1.58, 28.61], [-3.66, 4.21, 28.41], [-1.82, 6.04, 27.7], [-1.31, 3.43, 27.7], [-3.94, 5.53, 26.22], [-3.39, 2.89, 26.22], [-1.03, 2.1, 25.52], [-1.56, 4.73, 25.31], [-3.14, 1.58, 23.82], [-3.6, 4.3, 23.55], [-1.82, 6.09, 22.9], [-1.31, 3.37, 22.91], [-3.84, 5.83, 21.31], [-3.32, 2.87, 21.38], [-1.26, 1.9, 20.28], [-1.57, 4.73, 20.58]], "largest_force_eV_per_A": 0.043}, "notes_on_the_results": {"warnings": ["The joined cell has rearranged, moving an atom of Cu in Cu₃Sn by 1.3 Å, and another search could end elsewhere."]}, "run_times": ["structure search with the learned potential PET-MAD and D3 (156 atoms): 228 s on 16 vCPUs (Intel Xeon).", "r²SCAN+rVV10 relaxation of a slab in our DFT code, 3 runs (72 to 156 atoms): 84 to 507 s each on 16 vCPUs (AMD EPYC, Intel Xeon).", "r²SCAN+rVV10 single point of a slab in our DFT code (156 atoms): 470 s on 60 vCPUs (AMD EPYC).", "r²SCAN+rVV10 single point of a slab in our DFT code, 2 runs (72 to 84 atoms): 75 to 163 s each on 16 vCPUs (AMD EPYC, Intel Xeon)."]}